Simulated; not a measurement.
{"formula": "BaCeAg2Cl8", "space_group": "P-1", "property": "Bader charges", "method": {"name": "r²SCAN+rVV10, with Bader's analysis of the density", "program": "our DFT code", "known_error": "In our tests on over 100 crystals, our DFT code's and VASP's mean charges of an element differed by 0.01 e in the median, and by about 0.3 e at most, in perchlorates, where our DFT code's match a calculation with all the electrons."}, "notes": ["Sites are numbered by element in the order of the structure's list, and are given only where an element's atoms differ by 0.05 e or more.", "A Bader charge is not an oxidation state: in a salt it's usually smaller, and in an alloy it also counts how the atoms share the space.", "Our own script averages the atoms' charges, and gives any maximum of the density on a bond between two like atoms of a non-metal or metalloid to those atoms.", "The remaining notes are on the crystal's structure and ground state.", "r²SCAN+rVV10 puts Cu's and Ag's filled d levels too high, so such a compound's gap is typically 1 to 2 eV too narrow, and can close."], "caution": "The crystal's structure or ground state is in some doubt; see the notes after the results.", "structure": {"cell": {"a": 4.847, "b": 6.902, "c": 9.797, "alpha": 83.8, "beta": 88.99, "gamma": 76.77}, "sites": [["Ag", "2i", 0.3976, 0.4475, 0.2073], ["Ba", "1a", 0, 0, 0], ["Ce", "1b", 0, 0, 0.5], ["Cl", "2i", 0.0588, 0.7435, 0.7436], ["Cl", "2i", 0.066, 0.7577, 0.2979], ["Cl", "2i", 0.4377, 0.2316, 0.4738], ["Cl", "2i", 0.4059, 0.2822, 0.9723]], "relaxed_in": "r²SCAN+rVV10", "starting_structure": "a calculated one from the Alexandria database"}, "values": {"mean_charges_e": {"Ag": 0.67, "Ba": 1.62, "Ce": 2.22, "Cl": -0.65}, "charges_of_unlike_sites_e": {"Cl1": -0.64, "Cl2": -0.62, "Cl3": -0.61, "Cl4": -0.71}, "mean_basin_volumes_Å3": {"Ag": 20.2, "Ba": 25.9, "Ce": 18.1, "Cl": 28.7}}, "ground_state": {"method": "r²SCAN+rVV10", "program": "our DFT code", "energy_above_hull_meV_per_atom": 70, "magnetic_order": "none"}, "notes_on_the_results": {"notes": ["The remaining notes are on the crystal's structure and ground state.", "The crystal's relaxation moved far from the starting structure."]}, "run_times": {"this_property": ["Our DFT code, r²SCAN+rVV10 single point with Bader charges (12 atoms, 140 k-points): 35 s on 16 vCPUs (Intel Xeon)."]}}